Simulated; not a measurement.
{"formula": "Ba2Hg(BO3)2", "space_group": "C2/m", "property": "relaxed structure and formation energy", "method": {"name": "r²SCAN", "program": "dft", "known_error": "On oxides and halides in our tests, it missed measured formation enthalpies by 0.07 eV per atom and volumes by 1% on average. Its competing phases and elements may have used any of our builds. Put on one zero, their energies agreed within 0.13 meV per atom in nine of ten, but about one magnetic run in fifty ended in another state."}, "notes": ["The values with spin–orbit coupling rest on a further run, with no atom moved. All the others leave it out.", "The hull is built from a list of measured and predicted phases of these elements, in the same method. Most of those were relaxed by a learned potential and then loosely by DFT, which in a few left the potential's cell as it was.", "A label such as O1 counts that element's sites, in the structure's order.", "Our list of phases has no other structure of this formula, so none was compared.", "The gap in r²SCAN is typically 20 to 30% too narrow, by our tests."], "structure": {"cell": {"a": 10.087, "b": 5.295, "c": 6.618, "beta": 117.27}, "sites": [["Ba", "4i", 0.2037, 0, 0.6952], ["Hg", "2a", 0, 0, 0], ["B", "4i", 0.4596, 0, 0.2443], ["O", "4i", 0.3089, 0, 0.1626], ["O", "8j", 0.0413, 0.2753, 0.2892]], "relaxed_in": "r²SCAN", "before_relaxation": {"source": "a calculated one from the Open Quantum Materials Database", "space_group": "C2/m", "cell": {"a": 9.916, "b": 5.351, "c": 6.576, "beta": 118.19}, "sites": [["Ba", "4i", 0.2075, 0, 0.6933], ["Hg", "2a", 0, 0, 0], ["B", "4i", 0.4522, 0, 0.2471], ["O", "4i", 0.2974, 0, 0.1665], ["O", "8j", 0.0361, 0.2768, 0.2911]]}}, "values": {"formation_energy_eV_per_atom": -2.492, "energy_above_hull_meV_per_atom": 18, "cohesive_energy_eV_per_atom": 5.58, "band_gap_eV": 1.92, "gap_is_direct": true, "least_direct_gap_eV": 1.92, "density_g_per_cm3": 6.27, "volume_Å3_per_atom": 14.28, "magnetic_order": "none", "formation_energy_with_spin_orbit_eV_per_atom": -2.489, "band_gap_with_spin_orbit_eV": 1.89, "least_direct_gap_with_spin_orbit_eV": 1.89, "dimensions_of_bonding": 3, "is_polar": false, "nearest_neighbours_Å": {"B–O": 1.36, "Hg–O": 2.29, "Ba–O": 2.77}, "neighbours": {"Ba": "9 O at 2.77 to 2.91 Å", "Hg": "6 O (4 at 2.29 and 2 at 2.79 Å) [HgO₄ square, angles 79 to 101°]", "B": "3 O (1 at 1.36 and 2 at 1.40 Å)", "O1": "1 B at 1.36 Å, 3 Ba (1 at 2.77 and 2 at 2.83 Å) and 1 Hg at 2.79 Å", "O2": "1 B at 1.40 Å, 1 Hg at 2.29 Å (B–O–Hg 120°) and 3 Ba (1 at 2.79, 1 at 2.83 and 1 at 2.91 Å)"}, "shortest_distances_of_other_pairs_Å": {"Ba–B": 3.23, "Ba–Hg": 3.48, "Ba–Ba": 3.72}, "lowest_mixture_of_other_formulas": [{"formula": "Ba3(BO3)2", "space_group": "C2/c", "share_of_atoms": 0.5, "formation_energy_eV_per_atom": -3.026, "structure_is_from": "our own calculations"}, {"formula": "BaB2O4", "space_group": "P2_1/c", "share_of_atoms": 0.318, "formation_energy_eV_per_atom": -2.903, "structure_is_from": "our own calculations"}, {"formula": "HgO", "space_group": "Pnma", "share_of_atoms": 0.182, "formation_energy_eV_per_atom": -0.403, "structure_is_from": "the Materials Project"}], "energy_above_that_mixture_meV_per_atom": 18}, "notes_on_the_results": {"notes": ["DFT reaches this structure both by itself and after a learned potential has taken the relaxation's first steps. No distortion of lower symmetry was looked for, except any that an order of spins or orbitals brings, so the crystal may be unstable against one.", "Through its 9 O, Ba shares faces with 1 Ba and 1 Hg, edges with 4 Ba, 3 Hg and 3 B, and corners with 6 Ba and 3 B. Through its 6 O, Hg shares faces with 2 Ba, edges with 6 Ba, and corners with 6 B. Through its 3 O, B shares edges with 3 Ba, and corners with 3 Ba and 3 Hg.", "The formation energy is relative to bcc Ba, solid Hg, α-rhombohedral B and O₂ molecules.", "The BaB₂O₄ in the mixture lies 8 meV per atom below a measured form, which is in space group R3c (COD 2015570).", "No moments survive from a start with parallel spins.", "The band gap is direct, at Γ."]}, "run_times": {"relaxation_and_ground_state": ["The learned potential PET-MAD, first guess at the structure, which DFT may not use (11 atoms): 7 s on 4 vCPUs (AMD EPYC).", "r²SCAN single point, 4 runs (11 atoms): from 7 s (45 k-points) to 20 s (245 k-points) on 4 vCPUs (Intel Xeon), summing to 59 s.", "r²SCAN relaxation, 2 runs (11 atoms, 6 steps): 14 s (45 k-points) and 16 s (60 k-points) on 4 vCPUs (Intel Xeon).", "r²SCAN single point with band energies, 2 runs (11 atoms, 60 k-points): 15 s (bands at 20 k-points) and 21 s (bands at 112 k-points) on 4 vCPUs (Intel Xeon).", "r²SCAN+SOC single point with band energies (11 atoms, 45 k-points, bands at 10 k-points): 8 s on 16 vCPUs (Intel Xeon).", "Together these used 11 vCPU-minutes."]}}